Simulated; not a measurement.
{"formula": "Sr6Si2NF", "space_group": "Fm-3m", "property": "Seebeck coefficient against doping and temperature", "of": {"carriers": "electrons"}, "method": {"name": "Boltzmann equation at a constant relaxation time, on r²SCAN's bands with spin–orbit coupling and without rVV10", "program": "The DFT code and BoltzTraP2 26.3.1", "known_error": "In our tests on 18 doped crystals with gaps under 1 eV in r²SCAN, it missed 76 measured coefficients by 24 μV/K in the median, and nine in ten by under 100."}, "notes": ["BoltzTraP2 interpolated the bands from 87 k-points that symmetry leaves distinct, and misses further points near the edges by about 4 meV.", "Each mass is that of one parabolic band with as many electrons and the same conductivity or Seebeck coefficient. Those are of the electrons alone, and count the undoped crystal's own among them.", "While one sign of carrier conducts, the coefficient depends on how the relaxation time changes with energy, and not on its length. The second set of values has scattering in proportion to the density of states, which in doped crystals missed measurements by more, nearly always falling short, and sometimes had the wrong sign.", "Doping only moves the Fermi level in the static crystal's bands, which is crude at 10²¹ per cm³. Phonon drag and polarons are left out, and whether the crystal can be so doped or so heated isn't calculated."], "caution": "Some of these results are doubtful; see the notes after them.", "structure": {"cell": {"a": 10.157}, "sites": [["Sr", "24e", 0.2434, 0, 0], ["Si", "8c", 0.25, 0.25, 0.25], ["N", "4a", 0, 0, 0], ["F", "4b", 0.5, 0.5, 0.5]], "relaxed_in": "r²SCAN+rVV10", "starting_structure": "a calculated one from the Alexandria database"}, "values": {"net_doping_per_cm3": [1e+18, 1e+19, 1e+20, 1e+21], "seebeck_coefficient_microvolt_per_K": {"300 K": [-301, -141, -52, null], "600 K": [-13, -201, -104, null], "900 K": [45, -62, -144, null]}, "seebeck_coefficient_with_scattering_by_density_of_states_microvolt_per_K": {"300 K": [-226, -70, -7, null], "600 K": [-48, -125, -28, null], "900 K": [6, -47, -53, null]}, "conductivity_over_relaxation_time_1e18_per_ohm_m_s": {"300 K": [0.25, 2.0, 11, null], "600 K": [0.74, 1.6, 9.8, null], "900 K": [2.4, 2.5, 8.9, null]}, "undoped_seebeck_coefficient_microvolt_per_K": {"300 K": 3, "600 K": 54, "900 K": 58}, "undoped_seebeck_coefficient_with_scattering_by_density_of_states_microvolt_per_K": {"300 K": -89, "600 K": -6, "900 K": 13}, "undoped_conductivity_over_relaxation_time_1e18_per_ohm_m_s": {"300 K": 0.042, "600 K": 0.74, "900 K": 2.4}, "undoped_carriers_of_each_sign_per_cm3": {"300 K": 8.6e+16, "600 K": 2.1e+18, "900 K": 9.2e+18}, "fermi_level_above_the_conduction_band_bottom_eV": {"300 K": [-0.03, 0.05, 0.19, null], "600 K": [-0.08, 0.0, 0.17, null], "900 K": [-0.08, -0.05, 0.14, null]}, "conductivity_mass_in_electron_masses": {"300 K": [0.12, 0.14, 0.26, null], "600 K": [0.18, 0.19, 0.29, null], "900 K": [0.25, 0.25, 0.32, null]}, "seebeck_mass_in_electron_masses": {"300 K": [0.24, 0.26, 0.38, null], "600 K": [0.3, 0.31, 0.41, null], "900 K": [0.37, 0.38, 0.44, null]}, "highest_power_factor_over_relaxation_time_1e10_W_per_m_K2_s": {"300 K": 3.9, "600 K": 11, "900 K": 22}, "doping_at_that_power_factor_per_cm3": {"300 K": 9e+18, "600 K": 7e+19, "900 K": 9e+20}, "seebeck_coefficient_at_that_power_factor_microvolt_per_K": {"300 K": -146, "600 K": -122, "900 K": -71}, "with_a_coefficient_of_at_least_100_microvolt_per_K": {"highest_power_factor_over_relaxation_time_1e10_W_per_m_K2_s": {"900 K": 20}, "doping_at_that_power_factor_per_cm3": {"900 K": 3e+20}, "seebeck_coefficient_at_that_power_factor_microvolt_per_K": {"900 K": -103}}, "gap_of_these_bands_eV": 0.19}, "ground_state": {"method": "r²SCAN+rVV10", "program": "dft", "energy_above_hull_meV_per_atom": 20, "magnetic_order": "none"}, "notes_on_the_results": {"notes": ["The undoped crystal's own electrons and holes change the coefficient by 10 μV/K or more up to 10¹⁹ per cm³ at 600 K and up to 10¹⁹ at 900 K, and the second set's often at heavier doping and lower temperature too. Those values, of which some even have their sign reversed, hang on the gap, and on giving electrons and holes the same relaxation time. r²SCAN usually makes a gap too narrow. HSE06 gives these bands a gap of 0.38 eV.", "The bands have a gap of 0.19 eV, against a gap of 0.20 eV without spin–orbit coupling.", "Within 0.3 eV of their bottom, the conduction bands have minima at Γ (one valley, shared by 2 bands).", "The undoped values hang on the gap, and the coefficient above all on the assumption that electrons and holes have the same relaxation time. At 300 and 600 K the two sets disagree even in its sign, so the bands alone don't settle it. At 300 K they hold only for a perfect crystal, since a real one's defects can outnumber so few carriers.", "A null Seebeck coefficient at one doping is where the Fermi level would lie over 0.5 eV beyond the gap, which wasn't calculated.", "The highest power factor is sought among the dopings of 10¹⁷ to 10²¹ per cm³ that give the coefficient the carriers' own sign, and leave the Fermi level within 0.5 eV of the gap. At 900 K it is still rising at one of those limits. At 900 K its coefficient is under 100 μV/K in size, so the carriers' own conduction of heat would leave a poor thermoelectric.", "The remaining notes are on the crystal's structure and ground state.", "In r²SCAN+rVV10, a gap as narrow as this crystal's is often half the real one, or less."]}, "run_times": {"this_property": ["r²SCAN single point, 2 runs (10 atoms): 8 s (4×4×4 k-mesh) and 8 s (6×6×6 k-mesh) on 4 vCPUs (AMD EPYC).", "r²SCAN single point with band energies, 4 runs (10 atoms, 5×5×5 k-mesh): from 7 s (bands at 2 k-points) to 12 s (bands at 32 k-points) on 4 vCPUs (AMD EPYC), summing to 38 s.", "r²SCAN+SOC single point with band energies, 4 runs (10 atoms, 4×4×4 k-mesh): from 6 s (bands at 24 k-points) to 15 s (bands at 38 k-points) on 16 vCPUs, summing to 40 s.", "BoltzTraP2, band interpolation and Boltzmann transport (10 atoms, 12 bands, 87 irreducible k-points): 6 s on 4 vCPUs (Intel Xeon).", "BoltzTraP2, band interpolation and search for valleys (10 atoms, 12 bands, 87 irreducible k-points): 6 s on 4 vCPUs (Intel Xeon).", "Together these used 15 vCPU-minutes."]}}